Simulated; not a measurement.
{"formula": "CsRb2ThI8", "space_group": "P2/m", "property": "orbital make-up of the electronic states", "method": {"name": "r²SCAN+rVV10, with Löwdin's projections of the states", "program": "our DFT code", "known_error": "In our tests on 61 crystals, our DFT code and VASP agreed within 0.05 eV on a centre and 1 point on a share nine times in ten, but another choice of orbitals often changes a share by 10 to 60% of itself, and typically moves a centre by 0.1 eV, or by 0.3 for an early metal's d and 0.7 for a metal's p."}, "notes": ["Our DFT code projects the states on free atoms' orbitals, made orthogonal by Löwdin's method, and our own script averages over energy, so counts and shares are approximate.", "A shell's centre is the mean energy of the middle 80% of its filled states, over all its element's atoms, and its marks are the means around their 10% and 90% points. Its count includes its share of the bonds, so a formally empty shell has one too.", "Densities of states are of both spins, and are converged to about 5%, except beside narrow peaks and in dips. Those at the Fermi level are averaged over about 0.1 eV, so beside a steep edge they take in its tail.", "The empty d shells of Cs and Rb aren't projected on, though those of Ca, Sr and Ba are. So the other atoms' figures take in part of that weight, and can read up to about a fifth higher than they would beside one of those three.", "The rest of the states lies in shells that aren't named, such as most elements' outer s, or in no orbital, as between the atoms. Most metals' empty p shells aren't projected on, so their neighbours' counts and shares take in part of that weight.", "The d shell of Th is wide enough to take in part of the neighbours' states, so its weight in the filled states and at the Fermi level can be too high.", "The f shell of Th is empty in the free atom, so its count is mixed in from other states, and its weight in the filled states and at the Fermi level depends much on the projection.", "These states are calculated without spin–orbit coupling, which would split Cs 5p, I 5p, Rb 4p, Th 5f and Th 6d."], "caution": "The crystal's structure or ground state is in some doubt; see the notes after the results.", "structure": {"cell": {"a": 6.685, "b": 8.184, "c": 10.399, "beta": 108.62}, "sites": [["Cs", "1a", 0, 0, 0], ["Rb", "2n", 0.3457, 0.5, 0.6827], ["Th", "1g", 0.5, 0, 0.5], ["I", "2m", 0.3869, 0, 0.7651], ["I", "2n", 0.2453, 0.5, 0.9991], ["I", "4o", 0.1757, 0.2608, 0.3625]], "relaxed_in": "r²SCAN+rVV10", "starting_structure": "a calculated one from the Alexandria database"}, "values": {"filled_shells": {"Cs 5p": {"electrons_per_atom": 6.0, "centre_eV": -8.69, "lower_mark_eV": -8.7, "upper_mark_eV": -8.6}, "Rb 4p": {"electrons_per_atom": 6.0, "centre_eV": -11.2, "lower_mark_eV": -11.3, "upper_mark_eV": -11.1}, "Th 6d": {"electrons_per_atom": 2.3, "centre_eV": null, "lower_mark_eV": null, "upper_mark_eV": -2.4}, "Th 5f": {"electrons_per_atom": 0.6, "centre_eV": -2.2, "lower_mark_eV": -2.9, "upper_mark_eV": -1.7}, "I 5p": {"electrons_per_atom": 5.4, "centre_eV": -2.51, "lower_mark_eV": -3.7, "upper_mark_eV": -1.6}}, "states_at_the_fermi_level_per_eV_per_atom": 0.045, "mean_states_per_eV_per_atom_in_ranges_from_the_fermi_level": {"−1.5 to 0 eV": 0.16, "−0.3 to 0 eV": 0.045, "0 to 0.3 eV": 0.046, "0 to 1.5 eV": 0.056}, "shares_at_the_fermi_level_percent": {"I 5p": 96, "the rest": 4}, "states_at_the_fermi_level_per_eV_per_atom_of_its_element": {"Th 6d": 0.0, "Th 5f": 0.0, "I 5p": 0.064}}, "ground_state": {"method": "r²SCAN+rVV10", "program": "our DFT code", "energy_above_hull_meV_per_atom": 23, "magnetic_order": "none"}, "notes_on_the_results": {"notes": ["Part of Th 6d lies far down, among the s bands, which pull its lower mark down to −12.2 eV, and can pull its centre too, which comes out at −4.14 eV, so neither is given as a value.", "Energies are from the Fermi level, and states are counted down to −12 eV, or −17 for Cs 5p, Rb 4p, Th 6d and I 5p. A shell may have gaps between its marks, so its centre is a mean and needn't be a level. Weight in a distant band can pull a mark far out, and the centre too.", "Within 1.5 eV of the Fermi level the density of states, per eV and atom and averaged over about 0.1 eV, is highest (1.49) at the lower end of that range. Within 1.5 eV of the Fermi level it is lowest (0.000) at the upper end of that range.", "The remaining notes are on the crystal's structure and ground state.", "The crystal's relaxation began in space group P-1 with 12 atoms in the primitive cell, and ended within 0.03 Å of the higher symmetry of space group P2/m.", "The ground state's Fermi level lies about 1.1 eV below a gap of about 0.9 eV, with 1 hole between them for every 12 atoms.", "In our runs, under 1% of the halogen-rich crystals that began from a measured structure were metals without moments. So the real crystal may distort, split its valences or take moments, and have a gap, though HSE06 seldom opened one in such a metal's own structure."]}, "run_times": {"this_property": ["Our DFT code, r²SCAN+rVV10 single point with density of states (12 atoms, 120 k-points, 616-point k-mesh for the density of states): 4.7 min on 16 vCPUs (Intel Xeon)."]}}